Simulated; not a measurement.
{"formula": "ScMgIn2", "space_group": "Cmcm", "property": "optical response and colour of a metal", "method": {"name": "r²SCAN", "program": "dft", "known_error": "In our tests on 21 metals, its reflectance near 633 nm missed the measured one by 4 percentage points in the median, but by 19 to 28 in copper, TiN and AuAl₂, and in an earlier test by 38 in VN."}, "notes": ["The spectrum is that of independent particles, without local fields or spin–orbit coupling. The free electrons' damping isn't calculated, but taken as 0.1 eV. The transitions between bands are smeared by 0.1 eV, and their lifetimes, which would smooth peaks and dips, are left out.", "A reflectance is a flat surface's at normal incidence, and the colour is that of its mirror reflection in daylight. They and ε are means over polarisations. The film is free-standing and has that mean ε, and the sunlight is AM1.5G. The sphere is far smaller than the wavelength, and a value for a range is a mean over photon energy. The dip is the lowest clear local minimum from 390 to 750 nm, and its place is only rough.", "The lowest plasmon is taken as the first energy at which ε₁ rises through zero with an ε₂ under 2, or under 5 if that zero is sharp. The strongest peak of energy loss can lie far higher. Over 8 eV ε₁ often grazes zero, so the plasmon can be many eV wide, and another zero could have counted. Its energy hasn't been tested against measurement."], "values": {"unscreened_plasma_energy_of_free_electrons_eV": 4.22, "least_unscreened_plasma_energy_over_polarisations_eV": 4.06, "polarisation_of_plasmon_and_onset": "none, as they are those of the mean ε", "lowest_plasmon_eV": 12.28, "interband_onset_eV": null, "reflectance_percent": {"450 nm": 55, "550 nm": 58, "633 nm": 60, "650 nm": 60}, "permittivity_at_633_nm": {"ε1": -3.7, "ε2": 24}, "dip_in_reflectance": {"wavelength_nm": 480, "reflectance_percent": 54}, "interband_ε2": {"0.5 eV": 39, "0.75 eV": 33, "1 eV": 44, "1.25 eV": 36, "1.5 eV": 34, "2 eV": 23, "3 eV": 20, "5 eV": 6.4}, "plasmonic_quality_−ε1/ε2_at_633_nm": 0.15, "colour_CIELAB": {"L*": 81, "a*": 1, "b*": 3, "C*": 3}, "sunlight_absorbed_by_an_opaque_piece_percent": 39, "daylight_through_a_10_nm_film_percent": 20, "width_of_hyperbolic_range_eV": 0.0, "absorption_of_a_small_sphere_in_water_um2_per_um3": {"400 to 700 nm": 13, "700 to 1350 nm": 4.0}, "mean_interband_ε2_from_800_to_2500_nm": 37}, "structure": {"cell": {"a": 6.456, "b": 10.592, "c": 5.154}, "sites": [["Sc", "4c", 0, 0.1582, 0.25], ["Mg", "4c", 0, 0.6596, 0.25], ["In", "8g", 0.2436, 0.4082, 0.25]], "relaxed_in": "r²SCAN", "starting_structure": "a calculated one from the Open Quantum Materials Database"}, "ground_state": {"method": "r²SCAN", "program": "dft", "energy_above_hull_meV_per_atom": 59, "magnetic_order": "none"}, "notes_on_the_results": {"notes": ["The free electrons' plasma energy is 4.22 eV (4.2 along a, 4.4 along b and 4.1 along c). The mean ε₁ first rises through zero at 0.73 eV, but with an ε₂ of 37 that is too damped to count as a plasmon. The lowest zero that is sharp, or has little loss, is the plasmon at 12.28 eV.", "Up to 8 eV, the mean ε₂ of the transitions between bands has a local peak of 44 at 1.0 eV. It is already over 1 at 0.3 eV, the lowest energy that is looked at, so no onset is given. A clear window, in which it stays under 1 just above the plasmon, is looked for only where the plasmon lies under 5 eV.", "At 633 nm, depending on the polarisation, it reflects 60% along a, 62% along b and 57% along c, a contrast of 5 points.", "The absorption of a small sphere of it in water has no strong, clear peak between 0.5 and 5 eV, but rises to 57 μm² per μm³ by 5 eV. The sphere's plasmon needs ε₁ near −3.5 and a small ε₂.", "From 1.07 eV to 1.57 eV, ε₁ is negative for one polarisation and positive for another, and that is the widest of several such stretches. But to count as hyperbolic it has to be larger in size than ε₂ in both, and no such range is 0.05 eV wide. Within that stretch it comes nearest at 1.15 eV, where ε is 0.34 + 49i along a, −3.0 + 39i along b and 2.9 + 39i along c.", "The remaining notes are on the crystal's structure and ground state.", "The crystal lies 59 meV per atom above another structure of this formula, one from Alexandria in space group P4/mmm."]}, "run_times": {"this_property": ["r²SCAN single point with independent-particle optics (8 atoms, 320 k-points, 80-point k-mesh for the optics, 109 bands, k·p interpolation between the k-points): 61 s on 4 vCPUs (Intel Xeon)."]}}